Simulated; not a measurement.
{"formula": "Ag2GaAlSe4", "space_group": "I-4", "property": "point defect", "of": {"defect": "Al on Ga's site"}, "method": {"name": "DD-RSH-CAM supercell at one k-point, with the atoms held where r²SCAN+rVV10 left them after a search in PBEsol, and corrected for its size", "program": "VASP 6.6.1, with our DFT code for the band gap and the permittivities, and pydefect 0.10.1 for the correction", "known_error": "This sort of defect wasn't checked systematically, but donors' levels deeper than 0.1 eV were 0.4 eV from measured ones on average, and anion vacancies' 0.2 eV."}, "notes": ["Charges from +2 to −2 were calculated, in a supercell of 48 atoms whose images lie 10.9 Å apart. There, at one mean-value k-point, away from Γ, VASP relaxed 15 defect structures with PBEsol, and then, with r²SCAN+rVV10, the best at each charge that the defect held. A relaxation stops, often at its first step in the second functional, once it is predicted to gain under 4 meV more in the first or 8 meV in the second, and that gain is counted. One that runs out of steps may have up to 50 meV left. The size correction (after Kumagai and Oba) uses a static permittivity of 9.2 to 9.4 by axis.", "An electron that might trap itself beside it wasn't sought. Only the nearest neighbours are listed, so longer bonds may be left out.", "The remaining notes are on the crystal's structure and ground state.", "r²SCAN+rVV10 puts Cu's and Ag's filled d levels too high, so such a compound's gap is typically 0.6 to 1.1 eV too narrow, and can close."], "values": {"host_band_gap_eV": 2.41, "stable_charges": [0], "transition_levels": []}, "structure": {"cell": {"a": 5.985, "c": 10.886}, "sites": [["Ag", "2a", 0, 0, 0], ["Ag", "2c", 0, 0.5, 0.25], ["Ga", "2b", 0, 0, 0.5], ["Al", "2d", 0, 0.5, 0.75], ["Se", "8g", 0.2163, 0.2509, 0.6259]], "relaxed_in": "r²SCAN+rVV10", "starting_structure": "a calculated one from the Open Quantum Materials Database"}, "ground_state": {"method": "r²SCAN+rVV10", "program": "our DFT code", "energy_above_hull_meV_per_atom": 1, "magnetic_order": "none"}, "notes_on_the_results": {"notes": ["VASP then ran DD-RSH-CAM on one of the defect's structures and on the perfect cell, with the atoms held. Those are the states that were stable in r²SCAN or might become so, and the hybrid hasn't tested any other charge. The valence-band top is the perfect cell's highest level, moved by r²SCAN's step from its k-point to the true top, and the gap of 2.4 eV is DD-RSH-CAM's by our DFT code. DD-RSH-CAM's share of exact exchange falls from 100% at short range to 15% at long range, which is the inverse of the crystal's electronic permittivity, and is half way between at 0.4 Å.", "The defect is neutral at every Fermi level, with no level found in the gap. No positive state was found to be stable in the gap. No negative state was found to be stable in the gap.", "Counting from the valence-band top, the study from r²SCAN+rVV10's energies, in HSE06's gap of 1.9 eV, has no level in the gap.", "At a charge of 0, it has 4 Se at 2.39 Å, where Ga had 4 Se at 2.41 Å."]}, "run_times": {"this_property": ["Our DFT code, r²SCAN DFPT permittivity and Born charges with their ground state (8 atoms, 128 k-points, further k-points of its own for the field's response): 2.1 min on 4 vCPUs (Intel Xeon 6975P-C).", "Our DFT code, RPA@r²SCAN dielectric matrix at one q-point with its ground state (8 atoms, 4 k-points, 813 empty bands, 150 eV screening cutoff): 12 s on 16 vCPUs (AMD EPYC).", "Our DFT code, DD-RSH-CAM single point (8 atoms, 75 k-points): 53 s on 16 vCPUs (AMD EPYC).", "Our DFT code, DD-RSH-CAM's screened stand-in single point with band energies (8 atoms, 75 k-points, bands at 2 k-points): 81 s on 16 vCPUs (AMD EPYC).", "Our DFT code, r²SCAN single point, 2 runs (8 atoms): 8 s (4×4×4 k-mesh) and 15 s (200 k-points) on 4 vCPUs (AMD EPYC).", "Our DFT code, r²SCAN single point with band energies, 3 runs (8 atoms): from 9 s (4×4×4 k-mesh, bands at 3 k-points) to 21 s (4×4×4 k-mesh, bands at 62 k-points) on 4 vCPUs (AMD EPYC), summing to 40 s.", "Our DFT code, HSE06 single point with band energies (8 atoms, 75 k-points, bands at 2 k-points): 57 s on 16 vCPUs (AMD EPYC).", "Our DFT code, r²SCAN DFPT Γ-point phonons, permittivity and Born charges with their ground state (8 atoms, 128 k-points, further k-points of its own for the field's response): 78 s on 16 vCPUs (AMD EPYC).", "pydefect, finite-size charge corrections, 12 runs: 2 to 4 s each on 4 vCPUs, summing to 27 s.", "Its runs, timed or not, include those on the perfect crystal, and the semilocal search for the defect's structures."]}}